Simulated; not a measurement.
{"formula": "Pd4Zn3Si", "space_group": "I4/mmm", "property": "Bader charges", "method": {"name": "r²SCAN, with Bader's analysis of the density", "program": "our DFT code", "known_error": "In our tests on over 100 crystals, our DFT code's and VASP's mean charges of an element differed by 0.01 e in the median, and by about 0.3 e at most, in perchlorates, where our DFT code's match a calculation with all the electrons."}, "notes": ["Sites are numbered by element in the order of the structure's list, and are given only where an element's atoms differ by 0.05 e or more.", "A Bader charge is not an oxidation state: in a salt it's usually smaller, and in an alloy it also counts how the atoms share the space.", "Our own script averages the atoms' charges, and gives any maximum of the density on a bond between two like atoms of a non-metal or metalloid to those atoms.", "Electrons between the atoms, as in an electride, count as an atom's unless the density has a maximum there."], "structure": {"cell": {"a": 4.173, "c": 12.73}, "sites": [["Pd", "8g", 0, 0.5, 0.1187], ["Zn", "2a", 0, 0, 0], ["Zn", "4e", 0, 0, 0.2481], ["Si", "2b", 0, 0, 0.5]], "relaxed_in": "r²SCAN", "starting_structure": "a calculated one from the Alexandria database"}, "values": {"mean_charges_e": {"Pd": -0.52, "Zn": 0.5, "Si": 0.57}, "charges_of_unlike_sites_e": {"Zn1": 0.59, "Zn2": 0.45}, "mean_basin_volumes_Å3": {"Pd": 16.4, "Zn": 11.1, "Si": 11.9}}, "ground_state": {"method": "r²SCAN", "program": "our DFT code", "energy_above_hull_meV_per_atom": 35, "magnetic_order": "none"}, "run_times": {"this_property": ["Our DFT code, r²SCAN single point with Bader charges (8 atoms, 800 k-points): 14 s on 4 vCPUs (AMD EPYC)."]}}